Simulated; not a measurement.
{"formula": "C7H4CdN4O3", "space_group": "P2_1/c", "property": "band gap under pressure", "method": {"name": "r²SCAN+rVV10, from cells of slightly less and more volume with the shape and atoms relaxed, at 0 K", "program": "dft", "known_error": "In our tests of r²SCAN on nine mostly stiff crystals without moments, the gap's dE/d ln V was on average 1.0 eV from the measured one and its dE/dP 7 meV per GPa, though a soft crystal's error per GPa can be many times that."}, "notes": ["The remaining notes are on the crystal's structure and ground state.", "The gap in r²SCAN+rVV10 is typically 20 to 30% too narrow, by our tests."], "caution": "Some of these results are doubtful; see the notes after them.", "structure": {"cell": {"a": 9.51, "b": 10.188, "c": 8.588, "beta": 108.72}, "sites": [["Cd", "4e", 0.219, 0.249, 0.3225], ["C", "4e", -0.0016, 0.0041, 0.7547], ["C", "4e", 0.0866, 0.6491, 0.9325], ["C", "4e", 0.1697, 0.5342, 0.977], ["C", "4e", 0.2243, 0.7435, 0.6535], ["C", "4e", 0.2799, 0.524, 0.1327], ["C", "4e", 0.4255, 0.1531, 0.1801], ["C", "4e", 0.4311, 0.6543, 0.3631], ["O", "4e", 0.303, 0.1467, 0.0655], ["O", "4e", 0.3499, 0.0746, 0.7], ["O", "4e", 0.4365, 0.1632, 0.329], ["N", "4e", 0.0219, 0.1277, 0.7128], ["N", "4e", 0.1146, 0.0571, 0.3553], ["N", "4e", 0.1135, 0.7368, 0.5174], ["N", "4e", 0.3031, 0.6458, 0.2154], ["H", "4e", 0.064, 0.5422, 0.3682], ["H", "4e", 0.2599, 0.6557, 0.7274], ["H", "4e", 0.4276, 0.7465, 0.4265], ["H", "4e", 0.4291, 0.5744, 0.4466]], "relaxed_in": "r²SCAN+rVV10", "starting_structure": "a measured one from the Crystallography Open Database"}, "values": {"gap_slope_with_pressure_meV_per_GPa": null, "gap_slope_with_log_volume_eV": null, "least_direct_gap_slope_with_log_volume_eV": null, "hydrostatic_bulk_modulus_GPa": 23.4}, "ground_state": {"method": "r²SCAN+rVV10", "program": "dft", "energy_above_hull_meV_per_atom": 161, "band_gap_eV": 3.72, "magnetic_order": "none"}, "notes_on_the_results": {"notes": ["With 2% less and more volume (steps of 0.02 in ln V), and the shape and atoms relaxed, the pressure changes by +0.51 and −0.43 GPa, which is a bulk modulus of 23.4 GPa. Each 1% of volume changes a by 0.00%, b by 0.70% and c by 0.41%, and the angles too.", "The r²SCAN+rVV10 gap changes by −81 meV when squeezed and by +58 meV when stretched. Those make no single slope. The squeezed side alone gives a dE/d ln V of 4.04 eV and the stretched side 2.92, and neither counts as a result.", "The least direct gap changes by −74 meV when squeezed and by +55 meV when stretched. Those make no single slope. The squeezed side alone gives a dE/d ln V of 3.72 eV and the stretched side 2.77, and neither counts as a result.", "The remaining notes are on the crystal's structure and ground state.", "The crystal's relaxation moved far from the starting structure.", "Its volume ends 7% smaller than in the measured structure from which it began."]}, "run_times": {"this_property": ["r²SCAN+rVV10 relaxation in a fixed cell, 9 runs (76 atoms, 48 k-points): from 52 s to 3.8 min (both of those: 10 steps) on 16 vCPUs, summing to 19 min.", "r²SCAN+rVV10 single point with band energies, 3 runs (76 atoms, 16 k-points): from 25 s (bands at 23 k-points) to 33 s (bands at 24 k-points) on 16 vCPUs (Intel Xeon), summing to 90 s.", "Together these used 5.4 vCPU-hours."]}}